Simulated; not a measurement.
{"formula": "Cr2O3", "space_group": "R-3c", "property": "a magnetic insulator's quasiparticle gap, and each spin's band edges", "method": {"name": "spin-polarised G₀W₀, starting from the crystal as relaxed in r²SCAN+U (U = 1 eV on Cr)", "program": "VASP 6.6.1; our DFT code", "settings": {"start": "HSE06"}, "as_run": ["G₀W₀ from HSE06, by VASP, on its structure and magnetic order from r²SCAN+U, with the screening's full dependence on frequency and without spin–orbit coupling or phonons. The d orbitals of Cr are filled as in the ground state, but neither HSE06 nor G₀W₀ has a U.", "The shifts are those of like states in PBEsol+U, at the edges' k-points and others near them in energy. They are found in a fixed potential, so any reordering of the d orbitals is left out."], "by_quantity": ["band gap, least direct gap: G₀W₀ from HSE06", "band gap: G₀W₀ from HSE06 with spin–orbit coupling"], "spin_orbit_shift_from": {"band gap": "PBEsol+U"}, "in_general": "One step of many-body perturbation theory corrects each spin's band edges, in the ground state's magnetic order. Multiplets and phonons are left out, as is spin–orbit coupling unless named. Against 15 magnets' measured, mostly optical gaps, G₀W₀ from r²SCAN missed by 0.35 eV on average. From HSE06 it was near for Mn²⁺, and otherwise 0.8–1.8 eV too wide. In one more, nearly gapless in r²SCAN, both were far too narrow. VASP calculates every self-energy. Our own scripts extrapolate its results in mesh and basis, carry the basis's effect from state to state by a fit, interpolate between k-points, and add spin–orbit shifts from r²SCAN+U, or else PBEsol+U.", "caveats": ["In tests on several magnets, a second GW code with other pseudopotentials gave gaps up to 0.6 eV wider or narrower, which the stated numerical error doesn't cover."]}, "notes": ["G₀W₀ from HSE06, by VASP, on its structure and magnetic order from r²SCAN+U, with the screening's full dependence on frequency and without spin–orbit coupling or phonons. The d orbitals of Cr are filled as in the ground state, but neither HSE06 nor G₀W₀ has a U."], "values": {"band_gap_by_G₀W₀_from_HSE06_in_eV": 4.89, "least_direct_gap_within_one_spin_by_G₀W₀_from_HSE06_in_eV": 4.95, "splitting_of_the_conduction_edge_between_the_spins_by_G₀W₀_from_HSE06_in_eV": 0, "splitting_of_the_valence_edge_between_the_spins_by_G₀W₀_from_HSE06_in_eV": 0, "edges_in_opposite_spins_by_G₀W₀_from_HSE06": false, "band_gap_of_the_HSE06_run_from_which_G₀W₀_starts_in_eV": 4.55, "margin_from_the_conduction_edge_up_to_the_lowest_empty_d_level_by_G₀W₀_from_HSE06_in_eV": 0, "band_gap_by_G₀W₀_from_HSE06_with_spin–orbit_coupling_in_eV": 4.88, "splitting_of_the_conduction_edge_between_the_spins_by_G₀W₀_from_HSE06_with_spin–orbit_coupling_in_eV": 0, "margin_from_the_conduction_edge_up_to_the_lowest_empty_d_level_by_G₀W₀_from_HSE06_with_spin–orbit_coupling_in_eV": 0}, "structure": {"cell": {"a": 4.966, "c": 13.635}, "sites": [["Cr", "12c", 0, 0, 0.1525], ["O", "18e", 0.3057, 0, 0.25]], "relaxed_in": "r²SCAN+U (U = 1 eV on Cr)", "starting_structure": "a measured one from the Crystallography Open Database"}, "notes_on_the_results": {"notes": ["Band gap by G₀W₀: 4.89 eV, indirect, from a point near k = (0.18, 0.18, 0) to the zone-boundary point k = (0, 0.5, 1). The least direct gap is 4.95 eV, at the zone-boundary point k = (0, 0.5, 1). Other k-points, in another valley or along a flat band, lie so near an edge in energy that whether the gap is direct is too close to tell. Here k is in the reciprocal axes of the conventional cell.", "By their charge within the atoms' spheres, at the nearest k-points that were calculated, the states at the top are 61% Cr d and 28% O p, and those at the bottom 82% Cr d. In these runs HSE06's own gap is 4.55 eV. The electrons' permittivity ε∞, in the RPA on HSE06's orbitals, is 4.6 on the finest mesh. The quasiparticles' weights Z are 0.75 at the top and 0.76 at the bottom.", "Convergence: meshes of 8 and 16 k-points, with the screening and the empty bands cut off at 100 eV, put the two edge states 5.09 eV apart. Extrapolating the mesh changes that by −0.01 eV, and extrapolating the basis by −0.19 eV. These steps are numerical, and only their sum is G₀W₀'s gap. The basis's effect was found by G₀W₀ from r²SCAN+U on a coarse mesh, with cutoffs of up to 400 eV, and carried to these states by a fit on their orbitals. The gap's numerical error is about ±0.14 eV, mostly from the basis.", "With spin–orbit coupling and the spins along c, the gap is 4.88 eV. The shifts are those of like states in PBEsol+U, at the edges' k-points and others near them in energy. They are found in a fixed potential, so any reordering of the d orbitals is left out. Self-consistent r²SCAN+U was tried first, but didn't finish, or didn't reach this state or find its like levels."], "on_the_method": {"caveats": ["The gap's numerical error is about ±0.14 eV, mostly from the basis."], "uncertainty_of_the_calculation": {"band gap": "0.14 eV"}}}, "run_times": {"this_calculation": ["Our DFT code, r²SCAN+U single point with band energies (10 atoms, 432 k-points, bands at 2 k-points, spin-polarised): 36 s on 4 vCPUs (Intel Xeon)."]}}